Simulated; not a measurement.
{"formula": "SrYMnSe4", "space_group": "P2_1/m", "property": "altermagnetism and spin splitting", "method": {"name": "r²SCAN+rVV10", "program": "dft", "known_error": "Its classing of a given order agreed with a second analysis for all 137 antiferromagnets in our tests, so it is as sure as the calculated order and structure."}, "notes": ["These values belong to the calculated collinear order, which may well not be the real one, and another order would have others.", "In the calculated order, spins are opposed in half of the Mn–Mn pairs at 5.02 Å and in all at 6.06 Å. The real crystal's pattern can be another.", "The remaining notes are on the crystal's structure and ground state.", "Without a U, the gap in r²SCAN+rVV10 of a compound with moments on an open d shell can be several times too narrow.", "r²SCAN+rVV10 can choose the wrong magnetic order, or give one to a crystal that really has none."], "caution": "The crystal's structure or ground state is in some doubt; see the notes after the results.", "structure": {"cell": {"a": 7.082, "b": 6.057, "c": 8.599, "beta": 107.59}, "sites": [["Sr", "2e", 0.2387, 0.25, 0.4406], ["Y", "2e", 0.2404, 0.25, 0.9348], ["Mn", "2e", 0.7467, 0.25, 0.8164], ["Se", "2e", 0.9329, 0.25, 0.6232], ["Se", "2e", 0.9392, 0.25, 0.1011], ["Se", "4f", 0.4783, 0.5126, 0.7686]], "relaxed_in": "r²SCAN+rVV10", "starting_structure": "a calculated one from the Alexandria database"}, "values": {"is_altermagnet": false, "largest_spin_moment_within_a_sphere_μB": 3.9}, "ground_state": {"method": "r²SCAN+rVV10", "program": "dft", "energy_above_hull_meV_per_atom": 102, "magnetic_order": "antiferromagnetic"}, "notes_on_the_results": {"notes": ["It isn't an altermagnet, since a translation takes one spin's atoms to the other's, which makes the two spins' bands the same at every k-point. None of the orders that were searched is one.", "The remaining notes are on the crystal's structure and ground state.", "In its magnetic order, a distortion shifts atoms by up to 0.02 Å, which is averaged out in the structure that is given."]}}